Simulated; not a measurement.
{"formula": "CaY2O4", "space_group": "Cmcm", "property": "self-trapping of a carrier as a small polaron", "of": {"carrier": "electron"}, "method": {"name": "r²SCAN supercell at one k-point, searched from several distortions in PBEsol, with the carrier's self-interaction avoided by taking its energy from an orbital of the distorted, neutral cell and its forces from a run with a twentieth of it", "program": "VASP 6.6.1, with our DFT code for the permittivities", "known_error": "In 34 cases in oxides and halides, of which only three were free holes, it agreed with measurement on whether a carrier traps itself."}, "notes": ["A starting distortion around a single atom was calculated for Y, and for no other element.", "Only a few of the crystal's bonds and sites were distorted, so a trap elsewhere isn't ruled out.", "The remaining notes are on the crystal's structure and ground state.", "The gap in r²SCAN is typically 20 to 30% too narrow, by our tests."], "caution": "The crystal's structure or ground state is in some doubt; see the notes after the results.", "structure": {"cell": {"a": 3.299, "b": 10.991, "c": 10.884}, "sites": [["Ca", "4c", 0, 0.1122, 0.25], ["Y", "8f", 0, 0.3677, 0.0745], ["O", "4a", 0, 0, 0], ["O", "4c", 0, 0.4673, 0.25], ["O", "8f", 0, 0.2673, 0.6133]], "relaxed_in": "r²SCAN", "starting_structure": "a calculated one from the Materials Project"}, "values": {"trapping_energy_eV": 0.0}, "ground_state": {"method": "r²SCAN", "program": "our DFT code", "energy_above_hull_meV_per_atom": 74, "magnetic_order": "none"}, "notes_on_the_results": {"notes": ["The supercell has 70 atoms, and its images lie 9.9 Å apart. In that cell, at one mean-value k-point, away from Γ, VASP relaxed two starting distortions with PBEsol, in which none bound the electron, and then the likeliest of them with r²SCAN. In r²SCAN, at that k-point, the undistorted cell's lowest empty orbital is 82% on Y, 10% on Ca and 8% on O, counting only what lies within spheres about the atoms, which would miss much of it if it is s-like.", "No self-trapped electron was found. From the likeliest starting structure it spread too far to count as localised in both functionals, even when the forces that it exerts on the atoms were artificially increased. So the trapping energy is given as 0. A large polaron, wider than the cell, isn't ruled out.", "The remaining notes are on the crystal's structure and ground state.", "Another structure of this formula, one from the Materials Project in space group Fd-3m, lies 17 meV per atom below the crystal."]}, "run_times": {"this_property": ["Our DFT code, r²SCAN single point (14 atoms, 81 k-points): 7 s on 4 vCPUs (AMD EPYC).", "Our DFT code, r²SCAN DFPT Γ-point phonons, permittivity and Born charges with their ground state (14 atoms, 81 k-points, further k-points of its own for the field's response): 35 s on 16 vCPUs (AMD EPYC).", "pydefect, finite-size charge corrections, 2 runs: 2 s each on 4 vCPUs."]}}